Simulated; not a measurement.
{"formula": "C11H15CrN2O10", "space_group": "C2/c", "property": "band gap", "method": {"name": "HSE06, without phonons or spin–orbit coupling", "program": "dft", "known_error": "In our tests on 44 magnetic insulators of 3d metals, HSE06 missed the measured gap, mostly an edge of absorption, by 0.7 eV on average, and was usually too wide."}, "notes": ["Excitations within a partly filled d shell can absorb light far below this gap.", "Coordinates of k are in the reciprocal axes of the conventional cell.", "The remaining notes are on the crystal's structure and ground state.", "r²SCAN+rVV10 can choose the wrong magnetic order, or give one to a crystal that really has none."], "caution": "The crystal's structure or ground state is in some doubt; see the notes after the results.", "values": {"band_gap_eV": 3.59, "gap_type": "direct", "valence_top_at": "zone-boundary point k = (0.5, 0.5, 0)", "conduction_bottom_at": "zone-boundary point k = (0.5, 0.5, 0)", "least_direct_gap_eV": 3.59}, "structure": {"cell": {"a": 11.419, "b": 20.427, "c": 7.003, "beta": 120.97}, "sites": [["N", "4e", 0, 0.0451, 0.25], ["N", "4e", 0, 0.8441, 0.25], ["H", "4e", 0, 0.0951, 0.25], ["H", "8f", 0.1014, 0.3904, 0.6494], ["H", "8f", 0.0944, 0.2434, 0.7553], ["H", "8f", 0.1518, 0.1749, 0.671], ["H", "8f", 0.1964, 0.042, 0.3058], ["H", "8f", 0.2064, 0.3399, 0.6441], ["H", "8f", 0.2076, 0.0773, 0.8118], ["H", "8f", 0.2055, 0.1853, 0.9548], ["Cr", "4e", 0, 0.3498, 0.25], ["C", "4e", 0, 0.9097, 0.25], ["C", "8f", 0.0656, 0.4795, 0.2435], ["C", "8f", 0.0708, 0.2202, 0.2591], ["C", "8f", 0.1115, 0.0127, 0.2828], ["C", "8f", 0.1155, 0.054, 0.7851], ["C", "8f", 0.1193, 0.1916, 0.7846], ["O", "8f", 0.1076, 0.3484, 0.585], ["O", "8f", 0.1112, 0.4217, 0.2452], ["O", "8f", 0.117, 0.277, 0.2594], ["O", "8f", 0.1181, 0.4694, 0.7321], ["O", "8f", 0.1276, 0.1675, 0.2714]], "relaxed_in": "r²SCAN+rVV10", "starting_structure": "a measured one from the Crystallography Open Database"}, "ground_state": {"method": "r²SCAN+rVV10", "program": "dft", "energy_above_hull_meV_per_atom": 149, "band_gap_eV": 2.65, "magnetic_order": "antiferromagnetic", "kind_of_order_is_decided_in_this_method": false}, "notes_on_the_results": {"notes": ["The valence bands are as high at the zone-boundary point k = (0, 1, 0), to within 0.01 eV.", "The conduction bands are as low at Γ, to within 0.01 eV.", "The remaining notes are on the crystal's structure and ground state.", "Its volume ends 6% smaller than in the measured structure from which it began. The calculation leaves out thermal and zero-point expansion.", "The magnetic order is undecided, since the lowest states are too close to rank with confidence.", "The gap depends on the order: in r²SCAN+rVV10 and on the same k-points, another state, with a net moment of 3.0 μB per formula unit, has a gap that is 0.05 eV narrower."]}, "run_times": {"this_property": ["HSE06 single point with band energies (78 atoms, 12 k-points, bands at 4 k-points, spin-polarised): 2.4 min on 32 vCPUs (Intel Xeon)."]}}